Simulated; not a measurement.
{"material": "amorphous SiO₂/largely crystalline HfO₂ with an oxide layer of 75% Tb and 25% Sc", "family": "dipole layers between amorphous silica and largely crystalline hafnia", "design": {"dopant": "Sc", "codopant": "Tb", "share": 75}, "added_cations_1e14_per_cm2": {"Sc": 1.81, "Tb": 5.44}, "method": "Learned potentials made this structure. NEP89 quenched the two films, and PET-MAD relaxed them, and then, with every mass set to 25 u, melted the middle of the stack at 5000 K, held it at 3200 K for 4.5 ps, cooled it to 1400 K in 9 ps and then to 100 K, and relaxed it. r²SCAN in our DFT code at 500 eV (PAW, Γ point, dipole correction) then relaxed it for up to 12 steps, towards 0.12 eV/Å. Atoms tagged 0 stayed where the potentials put them, and those tagged 2 moved as one body. The undoped stacks' and crystalline oxides' values were calculated beforehand in our DFT code, with the same PAW files. A threshold shift is the vacuum step of a blank, which is the same stack with a layer of HfO₂, less this stack's. The learned potential is poor for open 4f shells, so it melted Y in place of Tb, and only the DFT relaxation tells the two apart. There Tb is trivalent, with its 4f electrons held in the core, so their levels are left out of the gap.", "check_against_measurements": "This method missed its check: for six elements, differences between mean shifts were 0.32 V off, where 0.25 was allowed and predicting no change gives 0.44. That supports a large change's direction, and not its size. The other quantities are unchecked. Measured with Sc alone, in other stacks: −0.05 V for a whole film of its oxide, with fixed charge taken out (Adachi et al., ECS Transactions 11(4), 157, 2007). No measured shift was compared for Tb.", "limits": "There is no silicon channel, gate metal or fixed charge, and the layer was put at the interface by hand. The potentials have no explicit long-range electrostatics. PET-MAD's energies favour large dipoles more than r²SCAN's do, so it probably exaggerates differences between layers. The slab's free faces can set its gap. The melt's height is fixed by an assumed volume for each oxide, which the added thickness mostly repeats.", "note": "This is one small glass. Its step scatters from glass to glass by 0.6 to 1.2 V, depending on the layer, so only the mean of many is a prediction. A state's shares are as our DFT code divides it among the atoms, and another division would give other shares.", "caution": "Some of these results are doubtful; see the notes after them.", "zero_of_the_shifts": "The blank only adds HfO₂ to HfO₂, which should shift nothing, yet its vacuum step lies 0.26 ± 0.05 V from that of the stack with no layer, for an unknown cause. So the zero of these shifts is unsure by about that much, and those from the blank were mostly more negative than the measured ones. This layer's mean shift is negative from the blank and positive from the stack with no layer, so the calculation doesn't show which way it moves a threshold.", "threshold_shift_of_all_cells_V": {"mean": -0.254, "standard_error": 0.078, "cells": 127, "mean_from_the_stack_with_no_layer": 0.014}, "r2SCAN": {"vacuum_step_hafnia_less_silica_eV": -0.247, "slab_gap_eV": 4.094, "highest_filled_state_shares": {"O": 0.95, "Si": 0.0, "Hf": 0.05, "Sc": 0.0, "Tb": 0.0}, "lowest_empty_state_shares": {"O": 0.52, "Si": 0.07, "Hf": 0.19, "Sc": 0.05, "Tb": 0.17}, "threshold_shift_V": -1.043, "largest_force_left_eV_per_angstrom": 0.085, "dopants": {"Sc": {"effective_coordination_number": 4.21, "oxygen_bond_angstrom": 2.05, "share_of_its_oxygens_on_Si": 0.2, "share_of_its_oxygens_on_Hf": 0.8}, "Tb": {"effective_coordination_number": 5.53, "oxygen_bond_angstrom": 2.313, "share_of_its_oxygens_on_Si": 0.38, "share_of_its_oxygens_on_Hf": 0.67}}, "Si_O_Si_bridges": 43, "oxygens_on_one_Si": 10, "O_O_bonds": 0}, "structure_from_the_learned_potentials": {"cell_angstrom": [10.5, 10.5, 29.0], "elements": "O Si O Si O O O Si Si Si Si O O O O O O O Si O O O O O O O O Si Si O O O Si Si Si Si O O O O O Si O Si Si O O Si O O O Si Si Si O O Si O O O O O O O O O O Si Si O O Si O O O Hf Hf O O O O Hf Hf O O Hf O O O Hf Hf O Hf O O O O O O Hf Hf Hf O Hf Hf O O O O O O O O O Hf Hf Hf O O O O Hf Hf O O O Hf O O Hf O Hf Hf O Hf O O O O Hf O O O O O O Sc Tb Tb Sc O O O O Tb O O O Tb O O Tb O Tb", "tags": "00011100100010000111001100100010110000110000111000011111110011111011111012211122112222122111112111222211121111111112222122222211112121212212222211111111111111111111", "positions_angstrom": [[5.39, 8.342, 5.776], [2.246, 3.444, 5.86], [2.34, 6.485, 7.844], [5.048, 8.492, 12.005], [9.055, 5.432, 10.388], [8.692, 9.842, 13.225], [1.194, 2.421, 5.142], [0.856, 8.887, 6.358], [7.664, 5.741, 9.592], [4.861, 2.137, 6.474], [2.404, 6.354, 6.215], [0.125, 1.775, 7.467], [10.43, 10.031, 10.0], [1.341, 10.381, 5.92], [5.27, 7.155, 8.091], [6.27, 3.005, 6.486], [5.158, 4.375, 8.334], [3.58, 3.746, 10.265], [1.185, 1.571, 11.428], [3.074, 9.971, 16.435], [3.773, 2.955, 5.567], [7.704, 4.504, 8.37], [10.369, 1.694, 12.337], [4.424, 7.13, 12.631], [3.962, 6.274, 5.846], [1.108, 8.76, 7.956], [2.075, 8.271, 10.217], [6.443, 4.4, 7.339], [5.823, 9.786, 6.389], [7.312, 9.922, 5.8], [8.412, 1.452, 9.959], [1.628, 7.661, 5.62], [9.43, 5.244, 14.326], [7.266, 4.695, 12.246], [0.986, 2.712, 8.447], [5.941, 8.342, 8.947], [6.418, 5.698, 6.347], [5.719, 9.681, 8.018], [1.764, 0.041, 11.659], [0.332, 8.278, 12.1], [4.353, 1.982, 8.025], [0.433, 1.247, 5.964], [5.031, 0.62, 5.916], [8.786, 10.09, 6.353], [0.962, 9.263, 11.007], [5.258, 8.531, 10.381], [4.197, 9.721, 12.497], [1.553, 7.498, 8.857], [9.752, 8.802, 6.09], [9.444, 0.815, 5.501], [1.853, 4.984, 5.524], [2.653, 4.036, 11.596], [0.094, 5.183, 10.034], [7.641, 9.796, 12.007], [2.312, 2.537, 12.134], [3.101, 4.885, 12.898], [7.195, 1.971, 10.93], [5.868, 2.404, 10.104], [0.121, 3.906, 9.094], [8.699, 10.322, 7.969], [8.035, 9.461, 10.478], [7.367, 7.314, 9.151], [10.151, 3.807, 14.641], [0.338, 6.604, 9.334], [1.352, 1.888, 9.814], [2.088, 3.343, 7.458], [1.283, 4.938, 11.164], [8.94, 10.466, 9.546], [4.687, 3.101, 9.228], [6.684, 5.412, 10.874], [7.7, 3.182, 11.839], [5.295, 6.881, 6.489], [8.409, 8.555, 16.018], [7.75, 0.578, 23.854], [7.421, 9.328, 22.041], [1.992, 5.715, 19.286], [8.906, 10.461, 17.138], [2.938, 6.549, 15.038], [10.19, 0.583, 23.803], [4.893, 9.334, 21.844], [0.679, 2.345, 17.732], [4.827, 0.599, 17.153], [1.059, 4.078, 22.329], [2.499, 4.077, 23.856], [4.94, 7.582, 23.803], [8.895, 5.828, 23.429], [8.757, 1.442, 18.612], [7.749, 4.078, 23.858], [2.172, 2.328, 22.042], [10.491, 2.416, 19.554], [4.423, 3.727, 17.52], [5.917, 7.692, 17.938], [7.18, 2.398, 19.503], [6.546, 0.631, 20.19], [2.5, 0.577, 23.855], [8.568, 9.214, 19.007], [8.428, 5.674, 15.506], [0.698, 0.583, 20.217], [7.422, 2.329, 22.042], [3.644, 5.827, 23.43], [3.645, 9.326, 23.429], [6.309, 4.079, 22.331], [8.862, 3.607, 19.794], [5.298, 6.054, 19.377], [10.435, 9.246, 19.697], [2.172, 9.328, 22.041], [4.587, 9.761, 18.566], [6.461, 7.48, 20.294], [5.86, 2.354, 17.954], [3.755, 4.54, 19.224], [8.271, 1.045, 15.469], [5.819, 5.223, 17.588], [6.79, 10.241, 17.298], [1.629, 1.829, 14.981], [6.44, 9.273, 19.237], [1.058, 0.578, 22.33], [8.895, 2.328, 23.431], [10.19, 4.083, 23.8], [10.144, 2.335, 21.845], [1.672, 5.364, 17.433], [7.75, 7.578, 23.855], [1.059, 7.578, 22.327], [8.895, 9.328, 23.43], [2.499, 7.576, 23.854], [10.143, 9.337, 21.844], [10.143, 5.837, 21.844], [7.384, 6.77, 16.776], [8.36, 6.281, 18.431], [1.836, 8.919, 14.138], [1.56, 0.85, 16.773], [2.172, 5.827, 22.041], [4.712, 5.729, 14.296], [6.309, 7.578, 22.33], [1.023, 4.115, 20.155], [6.308, 0.577, 22.329], [0.884, 7.476, 20.038], [7.422, 5.827, 22.043], [10.19, 7.583, 23.8], [6.502, 4.356, 20.162], [3.644, 2.327, 23.431], [4.894, 2.334, 21.847], [4.939, 4.082, 23.802], [4.94, 0.58, 23.802], [4.893, 5.837, 21.846], [6.101, 4.701, 13.339], [6.584, 8.705, 12.626], [10.038, 1.745, 14.354], [2.128, 7.095, 12.989], [10.208, 8.654, 14.367], [8.491, 5.488, 20.146], [0.371, 9.923, 17.88], [0.233, 6.285, 14.273], [10.476, 0.044, 15.571], [4.005, 4.237, 15.623], [3.071, 0.163, 13.994], [8.606, 5.327, 12.934], [5.654, 7.118, 15.418], [5.062, 0.412, 15.146], [1.749, 4.587, 15.434], [6.863, 0.735, 11.957], [3.338, 1.979, 17.329], [3.894, 7.894, 16.901], [3.55, 7.024, 18.911], [6.934, 9.953, 14.85]]}, "structure_after_r2SCAN": {"cell_angstrom": [10.5, 10.5, 29.0], "elements": "O Si O Si O O O Si Si Si Si O O O O O O O Si O O O O O O O O Si Si O O O Si Si Si Si O O O O O Si O Si Si O O Si O O O Si Si Si O O Si O O O O O O O O O O Si Si O O Si O O O Hf Hf O O O O Hf Hf O O Hf O O O Hf Hf O Hf O O O O O O Hf Hf Hf O Hf Hf O O O O O O O O O Hf Hf Hf O O O O Hf Hf O O O Hf O O Hf O Hf Hf O Hf O O O O Hf O O O O O O Sc Tb Tb Sc O O O O Tb O O O Tb O O Tb O Tb", "tags": "00011100100010000111001100100010110000110000111000011111110011111011111012211122112222122111112111222211121111111112222122222211112121212212222211111111111111111111", "positions_angstrom": [[5.39, 8.342, 5.776], [2.246, 3.444, 5.86], [2.34, 6.485, 7.844], [5.02, 8.48, 11.958], [9.032, 5.446, 10.356], [8.678, 9.91, 13.056], [1.194, 2.421, 5.142], [0.856, 8.887, 6.358], [7.639, 5.735, 9.579], [4.861, 2.137, 6.474], [2.404, 6.354, 6.215], [0.125, 1.775, 7.467], [10.406, 10.098, 9.969], [1.341, 10.381, 5.92], [5.27, 7.155, 8.091], [6.27, 3.005, 6.486], [5.158, 4.375, 8.334], [3.537, 3.782, 10.218], [1.183, 1.589, 11.335], [2.931, 10.284, 16.16], [3.773, 2.955, 5.567], [7.704, 4.504, 8.37], [10.32, 1.786, 12.118], [4.338, 7.111, 12.473], [3.962, 6.274, 5.846], [1.108, 8.76, 7.956], [2.042, 8.285, 10.22], [6.443, 4.4, 7.339], [5.823, 9.786, 6.389], [7.312, 9.922, 5.8], [8.344, 1.474, 9.939], [1.628, 7.661, 5.62], [9.312, 5.379, 14.188], [7.161, 4.683, 12.205], [0.986, 2.712, 8.447], [5.941, 8.342, 8.947], [6.418, 5.698, 6.347], [5.719, 9.681, 8.018], [1.741, 0.06, 11.621], [0.237, 8.328, 12.027], [4.353, 1.982, 8.025], [0.433, 1.247, 5.964], [5.031, 0.62, 5.916], [8.786, 10.09, 6.353], [0.912, 9.298, 10.966], [5.189, 8.57, 10.331], [4.266, 9.728, 12.555], [1.553, 7.498, 8.857], [9.752, 8.802, 6.09], [9.444, 0.815, 5.501], [1.853, 4.984, 5.524], [2.621, 4.049, 11.559], [0.065, 5.192, 10.018], [7.605, 9.747, 11.892], [2.316, 2.525, 12.065], [3.046, 4.9, 12.846], [7.134, 1.961, 10.933], [5.81, 2.415, 10.124], [0.121, 3.906, 9.094], [8.699, 10.322, 7.969], [7.982, 9.456, 10.358], [7.35, 7.309, 9.158], [9.971, 3.923, 14.486], [0.329, 6.603, 9.305], [1.433, 1.858, 9.74], [2.088, 3.343, 7.458], [1.244, 4.944, 11.144], [8.909, 10.508, 9.527], [4.659, 3.111, 9.221], [6.621, 5.352, 10.801], [7.634, 3.152, 11.877], [5.295, 6.881, 6.489], [8.248, 8.821, 15.782], [7.573, 0.905, 23.493], [7.245, 9.655, 21.68], [1.821, 6.048, 18.993], [8.747, 10.73, 16.837], [2.857, 6.619, 14.906], [10.014, 0.91, 23.442], [4.716, 9.662, 21.483], [0.524, 2.743, 17.347], [4.675, 0.899, 16.905], [0.882, 4.405, 21.968], [2.322, 4.404, 23.495], [4.763, 7.91, 23.442], [8.719, 6.155, 23.068], [8.62, 1.744, 18.278], [7.573, 4.405, 23.497], [1.996, 2.655, 21.681], [10.343, 2.751, 19.19], [4.307, 3.967, 17.358], [5.748, 7.992, 17.612], [7.067, 2.707, 19.206], [6.413, 0.938, 19.848], [2.323, 0.904, 23.494], [8.413, 9.544, 18.699], [8.323, 5.893, 15.333], [0.543, 0.919, 19.852], [7.245, 2.656, 21.681], [3.467, 6.154, 23.07], [3.468, 9.654, 23.068], [6.132, 4.407, 21.97], [8.723, 3.942, 19.426], [5.117, 6.395, 19.042], [10.272, 9.564, 19.382], [1.995, 9.655, 21.68], [4.437, 10.062, 18.296], [6.302, 7.792, 19.952], [5.76, 2.622, 17.665], [3.58, 4.878, 18.974], [8.133, 1.284, 15.144], [5.644, 5.514, 17.271], [6.626, 10.525, 16.971], [1.514, 2.088, 14.769], [6.287, 9.577, 18.924], [0.882, 0.905, 21.969], [8.719, 2.656, 23.07], [10.014, 4.41, 23.439], [9.968, 2.662, 21.484], [1.396, 5.663, 17.19], [7.574, 7.905, 23.494], [0.883, 7.905, 21.966], [8.718, 9.655, 23.069], [2.323, 7.904, 23.493], [9.967, 9.664, 21.483], [9.966, 6.164, 21.483], [7.229, 7.066, 16.489], [8.203, 6.646, 18.148], [1.799, 8.976, 14.055], [1.423, 1.146, 16.554], [1.995, 6.154, 21.68], [4.617, 5.793, 14.194], [6.132, 7.905, 21.969], [0.866, 4.421, 19.819], [6.132, 0.905, 21.968], [0.719, 7.802, 19.71], [7.246, 6.154, 21.682], [10.014, 7.91, 23.439], [6.341, 4.667, 19.801], [3.468, 2.654, 23.07], [4.718, 2.661, 21.486], [4.763, 4.409, 23.441], [4.764, 0.907, 23.441], [4.716, 6.164, 21.485], [5.991, 4.686, 13.281], [6.593, 8.625, 12.503], [9.869, 1.906, 14.114], [2.038, 7.126, 12.895], [10.133, 8.758, 14.28], [8.327, 5.804, 19.827], [0.217, 10.215, 17.571], [0.146, 6.36, 14.119], [10.367, 0.273, 15.295], [3.864, 4.318, 15.466], [2.944, 0.333, 13.828], [8.471, 5.423, 12.808], [5.532, 7.34, 15.123], [4.904, 0.762, 14.905], [1.577, 4.584, 15.324], [6.783, 0.678, 11.894], [3.165, 2.246, 17.204], [3.724, 8.158, 16.524], [3.372, 7.34, 18.545], [6.739, 10.22, 14.571]]}, "notes_on_the_results": {"known_limit": "Where our DFT code holds a lanthanide's 4f shell in the core, it uses pslibrary's PAW files with an added f projector. That projector was set by agreement with VASP, so a repeat in VASP isn't wholly independent. "}, "run_times": ["melt and quench of 2 cells with the learned potential PET-MAD, 64 runs (164 atoms): 1,965 to 4,419 s each on 4 vCPUs (AMD EPYC, Intel Xeon).", "r²SCAN relaxation in our DFT code, 128 runs (164 atoms): 109 to 863 s each on 16 vCPUs (AMD EPYC, Intel Xeon).", "HSE06 single point in our DFT code, 4 runs (164 atoms): 542 to 845 s each on 16 vCPUs (AMD EPYC, Intel Xeon)."]}